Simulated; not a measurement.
{"formula": "Mg2RuPt9", "space_group": "P4/mmm", "property": "orbital make-up of the electronic states", "method": {"name": "r²SCAN, with Löwdin's projections of the states", "program": "our DFT code", "known_error": "In our tests on 61 crystals, our DFT code and VASP agreed within 0.05 eV on a centre and 1 point on a share nine times in ten, but another choice of orbitals often changes a share by 10 to 60% of itself, and typically moves a centre by 0.1 eV, or by 0.3 for an early metal's d and 0.7 for a metal's p."}, "notes": ["Our DFT code projects the states on free atoms' orbitals, made orthogonal by Löwdin's method, and our own script averages over energy, so counts and shares are approximate.", "A shell's centre is the mean energy of the middle 80% of its filled states, over all its element's atoms, and its marks are the means around their 10% and 90% points. Its count includes its share of the bonds, so a formally empty shell has one too.", "Energies are from the Fermi level, and states are counted down to −12 eV. A shell may have gaps between its marks, so its centre is a mean and needn't be a level. Weight in a distant band can pull a mark far out, and the centre too.", "Densities of states are of both spins, and are converged to about 5%, except beside narrow peaks and in dips. Those at the Fermi level are averaged over about 0.1 eV, so beside a steep edge they take in its tail.", "The rest of the states lies in shells that aren't named, such as most elements' outer s, or in no orbital, as between the atoms. Most metals' empty p shells aren't projected on, so their neighbours' counts and shares take in part of that weight.", "These states are calculated without spin–orbit coupling, which would split Pt 5d.", "The remaining notes are on the crystal's structure and ground state.", "The magnetic orders were compared without spin–orbit coupling, which is strong on Ru, and can change which is lowest.", "r²SCAN can give a metal moments that are too large, or that the real one lacks, and can choose the wrong order."], "values": {"filled_shells": {"Ru 4d": {"electrons_per_atom": 7.1, "centre_eV": -3.1, "lower_mark_eV": -6.2, "upper_mark_eV": -0.5}, "Pt 5d": {"electrons_per_atom": 9.0, "centre_eV": -3.47, "lower_mark_eV": -5.9, "upper_mark_eV": -1.1}}, "states_at_the_fermi_level_per_eV_per_atom": 0.71, "mean_states_per_eV_per_atom_in_ranges_from_the_fermi_level": {"−1.5 to 0 eV": 0.9, "−0.3 to 0 eV": 0.73, "0 to 0.3 eV": 0.77, "0 to 1.5 eV": 0.52}, "shares_at_the_fermi_level_percent": {"Pt 5d": 79, "Ru 4d": 12, "the rest": 9}, "states_at_the_fermi_level_per_eV_per_atom_of_its_element": {"Ru 4d": 1.03, "Pt 5d": 0.75}}, "structure": {"cell": {"a": 3.925, "c": 11.791}, "sites": [["Mg", "2g", 0, 0, 0.3357], ["Ru", "1a", 0, 0, 0], ["Pt", "1c", 0.5, 0.5, 0], ["Pt", "2e", 0, 0.5, 0.5], ["Pt", "2h", 0.5, 0.5, 0.3335], ["Pt", "4i", 0, 0.5, 0.1657]], "relaxed_in": "r²SCAN", "starting_structure": "a calculated one from the Alexandria database"}, "ground_state": {"method": "r²SCAN", "program": "our DFT code", "energy_above_hull_meV_per_atom": 16, "magnetic_order": "antiferromagnetic"}, "notes_on_the_results": {"notes": ["Within 1.5 eV of the Fermi level the density of states, per eV and atom and averaged over about 0.1 eV, is highest (1.24) at the lower end of that range. Within 1.5 eV of the Fermi level it is lowest (0.25) at the upper end of that range."]}, "run_times": {"this_property": ["Our DFT code, r²SCAN single point with density of states (24 atoms, 243 k-points, 867-point k-mesh for the density of states, spin-polarised): 1.8 min on 16 vCPUs (Intel Xeon)."]}}